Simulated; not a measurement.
{"formula": "CaLa11", "space_group": "P6/mmm", "property": "Bader charges", "method": {"name": "r²SCAN, with Bader's analysis of the density", "program": "our DFT code", "known_error": "In our tests on over 100 crystals, our DFT code's and VASP's mean charges of an element differed by 0.01 e in the median, and by about 0.3 e at most, in perchlorates, where our DFT code's match a calculation with all the electrons."}, "notes": ["Sites are numbered by element in the order of the structure's list, and are given only where an element's atoms differ by 0.05 e or more.", "A Bader charge is not an oxidation state: in a salt it's usually smaller, and in an alloy it also counts how the atoms share the space.", "Our own script averages the atoms' charges, and gives any maximum of the density on a bond between two like atoms of a non-metal or metalloid to those atoms.", "Electrons between the atoms, as in an electride, count as an atom's unless the density has a maximum there."], "structure": {"cell": {"a": 11.92, "c": 3.689}, "sites": [["Ca", "1a", 0, 0, 0], ["La", "2c", "1/3", "2/3", 0], ["La", "3f", 0.5, 0, 0], ["La", "6m", 0.1736, 0.3472, 0.5]], "relaxed_in": "r²SCAN", "starting_structure": "a calculated one from the Alexandria database"}, "values": {"mean_charges_e": {"Ca": 1.12, "La": -0.1}, "charges_of_unlike_sites_e": {"La1": -0.34, "La2": 0.11, "La3": -0.13}, "mean_basin_volumes_Å3": {"Ca": 20.1, "La": 39.4}}, "ground_state": {"method": "r²SCAN", "program": "our DFT code", "energy_above_hull_meV_per_atom": 15, "magnetic_order": "none"}, "run_times": {"this_property": ["Our DFT code, r²SCAN single point with Bader charges (12 atoms, 350 k-points): 52 s on 4 vCPUs (AMD EPYC)."]}}